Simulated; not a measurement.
{"formula": "Mg3Ni9C2P", "space_group": "P-3m1", "property": "relaxed structure and formation energy", "method": {"name": "r²SCAN", "program": "dft", "known_error": "On alloys and other crystals with few anions or none in our tests, it missed measured formation enthalpies by 0.05 eV per atom and volumes by 1.5% on average. Its competing phases and elements may have used any of our builds. Put on one zero, their energies agreed within 0.13 meV per atom in nine of ten, but about one magnetic run in fifty ended in another state."}, "notes": ["A learned potential took the relaxation's first steps, and DFT finished it. No distortion of lower symmetry was looked for, except any that an order of spins or orbitals brings, so the crystal may be unstable against one.", "The hull is built from a list of measured and predicted phases of these elements, in the same method. Most of those were relaxed by a learned potential and then loosely by DFT, which in a few left the potential's cell as it was.", "In our tests the cohesive energies of 22 transition metals missed by 0.4 eV per atom on average, and a compound carries its elements' errors in proportion.", "The states at the Fermi level are averaged over about 0.1 eV.", "A label such as Mg1 counts that element's sites, in the structure's order.", "Our list of phases has no other structure of this formula, so none was compared."], "structure": {"cell": {"a": 5.187, "c": 7.602}, "sites": [["Mg", "1a", 0, 0, 0], ["Mg", "2d", "1/3", "2/3", 0.3881], ["Ni", "3e", 0.5, 0, 0], ["Ni", "6i", 0.1627, 0.8373, 0.7166], ["C", "2d", "1/3", "2/3", 0.8507], ["P", "1b", 0, 0, 0.5]], "relaxed_in": "r²SCAN", "before_relaxation": {"source": "a calculated one from the Alexandria database", "space_group": "P-3m1", "cell": {"a": 5.25, "c": 7.6}, "sites": [["Mg", "1a", 0, 0, 0], ["Mg", "2d", "1/3", "2/3", 0.3833], ["Ni", "3e", 0.5, 0, 0], ["Ni", "6i", 0.1633, 0.8367, 0.7151], ["C", "2d", "1/3", "2/3", 0.8506], ["P", "1b", 0, 0, 0.5]]}}, "values": {"formation_energy_eV_per_atom": -0.205, "energy_above_hull_meV_per_atom": 68, "cohesive_energy_eV_per_atom": 4.58, "band_gap_eV": 0.0, "states_at_fermi_level_per_eV_per_atom": 0.43, "unenhanced_sommerfeld_coefficient_mJ_per_K2_per_mol_of_atoms": 1.01, "density_g_per_cm3": 6.15, "volume_Å3_per_atom": 11.81, "magnetic_order": "none", "dimensions_of_bonding": 3, "is_polar": false, "nearest_neighbours_Å": {"Ni–C": 1.84, "Ni–P": 2.2, "Mg–Ni": 2.59}, "neighbours": {"Mg1": "12 Ni (6 at 2.59 and 6 at 2.60 Å) [cuboctahedron]", "Mg2": "12 Ni (6 at 2.71, 3 at 2.93 and 3 at 3.31 Å) and 3 P at 3.11 Å", "Ni1": "2 C at 1.88 Å (180° apart), 4 Mg (2 at 2.59 and 2 at 3.31 Å) and 8 Ni (4 at 2.59 and 4 at 2.63 Å)", "Ni2": "1 C at 1.84 Å, 1 P at 2.20 Å (C–Ni–P 165°), 6 Ni (2 at 2.53, 2 at 2.63 and 2 at 2.66 Å) and 4 Mg (1 at 2.60, 2 at 2.71 and 1 at 2.93 Å)", "C": "6 Ni (3 at 1.84 and 3 at 1.88 Å) [CNi₆ octahedron]", "P": "6 Ni at 2.20 Å and 6 Mg at 3.11 Å"}, "shortest_distances_of_other_pairs_Å": {"Mg–Mg": 3.44}, "lowest_mixture_of_other_formulas": [{"formula": "Mg2Ni6C", "space_group": "Fm-3m", "share_of_atoms": 0.579, "formation_energy_eV_per_atom": -0.18, "structure_is_from": "Alexandria"}, {"formula": "Mg3Ni20P6", "space_group": "Fm-3m", "share_of_atoms": 0.2, "formation_energy_eV_per_atom": -0.476, "structure_is_from": "the Materials Project"}, {"formula": "Mg2Ni3P", "space_group": "R-3m", "share_of_atoms": 0.152, "formation_energy_eV_per_atom": -0.482, "structure_is_from": "the Materials Project"}, {"formula": "C", "share_of_atoms": 0.069}], "energy_above_that_mixture_meV_per_atom": 68}, "notes_on_the_results": {"notes": ["Through its 3 P, Mg2 shares edges with 3 Mg, and corners with 9 Mg (Mg–P–Mg 113 to 180°). That count leaves out Ni and C.", "The formation energy is relative to hcp Mg, ferromagnetic fcc Ni, graphite and black P (measured enthalpies usually start from red P or else from white P, which lies higher).", "No lower state came from starting with parallel or opposed spins."]}, "run_times": {"relaxation_and_ground_state": ["The learned potential PET-OMat, first guess at the structure, which DFT may not use (15 atoms): 8 s on 4 vCPUs (Intel Xeon).", "r²SCAN single point, 6 runs (15 atoms): from 17 s (240 k-points, light settings) to 40 s (240 k-points, spin-polarised, light settings) on 4 vCPUs (Intel Xeon), summing to 2.9 min.", "r²SCAN single point, 6 runs: from 12 s (15 atoms, 700 k-points) to 78 s (30 atoms, 120 k-points, spin-polarised, light settings) on 16 vCPUs (Intel Xeon), summing to 4.1 min.", "r²SCAN relaxation (15 atoms, 240 k-points, 6 steps): 13 s on 16 vCPUs (Intel Xeon).", "r²SCAN single point with band energies (15 atoms, 288 k-points, bands at 192 k-points): 18 s on 16 vCPUs (Intel Xeon).", "Together these used 86 vCPU-minutes."]}}